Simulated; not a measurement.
{"formula": "KMo5O13", "space_group": "P2_1", "property": "band gap", "method": {"name": "HSE06, without phonons or spin–orbit coupling", "program": "dft", "known_error": "In our one test on a magnet of a 4d or 5d metal HSE06's gap was about 2 eV wider than the measured one, and in 44 magnetic insulators of 3d metals it missed by 0.7 eV on average."}, "notes": ["The least direct gap is taken within one spin.", "HSE06's band edges were sought on its k-mesh, at points where the ground state's bands lie at or near their edges, and where its own levels pointed to a narrower gap. So a place that symmetry doesn't fix is usually taken from those bands, and is only rough.", "An atomic sphere holds only a third to three quarters of a 4d or 5d ion's spin.", "Coordinates of k are in the reciprocal axes of the conventional cell.", "The remaining notes are on the crystal's structure and ground state.", "The gap in r²SCAN+U may be too narrow, but a U on Mo or W can also open a gap in a crystal that is really a metal.", "r²SCAN+U can choose the wrong magnetic order, or give one to a crystal that really has none.", "With a U, an order of the d orbitals can distort a crystal far more than it really does."], "caution": "Some of these results are doubtful; see the notes after them.", "values": {"band_gap_eV": 0.56, "gap_type": "indirect", "valence_top_at": "near k = (0.53, 0.01, −0.32)", "conduction_bottom_at": "Γ", "least_direct_gap_eV": 0.74, "least_direct_gap_at": "Γ", "sizes_of_the_largest_moments_within_atomic_spheres_μB": {"Mo": 0.95}}, "structure": {"cell": {"a": 5.576, "b": 16.884, "c": 5.611, "beta": 107.46}, "sites": [["K", "2a", 0.1301, 0, 0.3578], ["Mo", "2a", 0.014, 0.7497, 0.4846], ["Mo", "2a", 0.2262, 0.3818, 0.2715], ["Mo", "2a", 0.2422, 0.6055, 0.2632], ["Mo", "2a", 0.3752, 0.18, 0.1215], ["Mo", "2a", 0.3959, 0.8216, 0.1076], ["O", "2a", 0.0001, 0.3588, 0.4915], ["O", "2a", 0.0179, 0.6407, 0.4837], ["O", "2a", 0.0694, 0.1189, 0.9936], ["O", "2a", 0.0701, 0.878, 0.9923], ["O", "2a", 0.2036, 0.5, 0.2923], ["O", "2a", 0.2159, 0.2596, 0.2846], ["O", "2a", 0.2346, 0.741, 0.2643], ["O", "2a", 0.2991, 0.2514, 0.8105], ["O", "2a", 0.3159, 0.7499, 0.7991], ["O", "2a", 0.4298, 0.6105, 0.0523], ["O", "2a", 0.4481, 0.3885, 0.0577], ["O", "2a", 0.4889, 0.3781, 0.5715], ["O", "2a", 0.4967, 0.6184, 0.5549]], "relaxed_in": "r²SCAN+U (U = 2.7 eV on Mo)", "starting_structure": "a measured one from the Crystallography Open Database"}, "ground_state": {"method": "r²SCAN+U", "program": "dft", "energy_above_hull_meV_per_atom": 49, "band_gap_eV": 0.36, "magnetic_order": "ferromagnetic"}, "notes_on_the_results": {"notes": ["Those differ slightly, which adds to the error of any difference between the runs, and can by itself fail a check.", "Both edges belong to the majority spin.", "HSE06's state is the lower of two that were found with the d or f orbitals filled differently, by 1 meV per atom.", "HSE06 can hold up moments and open a false gap in a compound of a 4d or 5d metal that is really a metal, as many ruthenates and molybdates are.", "The remaining notes are on the crystal's structure and ground state.", "The crystal's relaxation began in space group Cmcm with 38 atoms in the primitive cell, and didn't keep that symmetry.", "The gap depends on the magnetic order: on the k-points of the final runs in r²SCAN+U, an order with opposed spins at +18.0 meV per magnetic atom has a gap about 0.5 eV wider than the given order's.", "A U works against bonds between atoms of Mo or W, and favours moments in their place. In this crystal, atoms of Mo or W have moments, and their polyhedra share edges or faces. Not all such neighbours really bond. But if these do, their moments, their couplings and the gap may be false, and a form with shorter bonds may be more stable. An oxide may also seem much more stable than it is: of 36 with such moments, the U lowered the energy above the hull in 28, and by over 100 meV per atom in 11."]}, "run_times": {"this_property": ["HSE06 single point with band energies (38 atoms, 16 k-points, bands at 9 k-points, spin-polarised): 16 min on 32 vCPUs (AMD EPYC).", "PBEsol+U single point, 5 runs (38 atoms, 9 k-points, spin-polarised): 29 to 33 s each on 4 vCPUs (AMD EPYC), summing to 2.6 min.", "PBEsol+U search for the lowest filling of the orbitals (38 atoms, 9 k-points, spin-polarised, light settings): 7.7 min on 4 vCPUs (AMD EPYC).", "HSE06 single point with band energies (38 atoms, 16 k-points, bands at 9 k-points, spin-polarised): 2.2 min on 32 vCPUs (AMD EPYC).", "Together these used 11 vCPU-hours."]}}